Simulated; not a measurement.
{"material": "amorphous Si₃N₄", "defect": "Pd in place of Si", "method": "These results are calculated by density functional theory, in the hybrid HSE06 unless a key names another functional. The film is modelled by 6 periodic cells, with no surface, which were chosen from 32 for a low energy, a wide gap and few dangling bonds. First learned NEP potentials quenched them from the melt at about 20 K/ps and a chosen density, with springs against gas molecules, and the learned PET-MAD-S 1.6 annealed those. r²SCAN then aged each by keeping whichever of over 100 local disturbances lowered it, and r²SCAN+rVV10 relaxed it to zero stress. Plain r²SCAN then relaxed its atoms once more. Each site is a random Si atom of a cell. The film only relaxes about the defect, and isn't melted or annealed with it, so an impurity that was there during growth may be bonded otherwise. Our plane-wave PAW DFT code relaxed each charge at fixed volume and spin, first in r²SCAN (500 eV) from distorted starts and from the neighbouring charges' structures, and then in HSE06 (450 eV) from the best of those, at Γ. Spin–orbit coupling and zero-point motion are left out. Charged cells have Kumagai and Oba's correction, and vertical levels that of Gake et al., both in our own code, with the film's dielectric constants from perturbation theory in r²SCAN, at Γ in one to three of its cells.", "known_error": "In our tests, mostly on vacancies, H and main-group guests in oxides and nitrides, a site's thermodynamic level in HSE06 moved by 0.05 eV in VASP at the same structures (root mean square), by 0.2 in a cell four times as large, and by 0.2 with 60% more starts, which moved a mean of six sites by 0.1. Most hardly moved, and a few by 1 eV or more. Those starts moved HSE06's vertical levels by 0.4 eV, and formation energies in both HSE06 and r²SCAN by 0.2, apart from two sites in Si₃N₄. Where we compared them, HSE06's gaps of such cells lay from about 1.5 eV under measured ones (SiO₂ and AlN) to about 1 over (Nb₂O₅), so whether a level near an edge is in a real film's gap isn't settled.", "check_against_measurements": "We found no measured level of an identified defect in an amorphous nitride. In HSE06, eleven vertical levels in amorphous oxides were 0.9 eV from measured absorption, photoemission and detrapping energies (root mean square), which misses our bar of 0.6, though an absorption also has the attraction that these leave out. The error in a change was 1.2 eV, against 2.1 for predicting none. HSE06's thermodynamic levels in two silicate glasses failed against redox potentials in melts: under 80% of pairs were in order, and changes were worse than predicting none. A melt compensates each charge and these cells don't, and the errors follow the defect's charge, by about 1 eV for each unit.", "definitions": "A level is the Fermi level at which two relaxed charges are equal in energy, whatever barrier lies between them. A vertical level keeps the atoms of its first charge, and has no attraction between electron and hole. Each method's edges are its own highest filled and lowest empty levels of the same cell with nothing added. They can be tail states, and they and the film's own traps can lie on the miscoordinated atoms that a fast quench leaves. U is the level at which a charge gains an electron less that at which it loses one. It is given only at sites where every carrier is on or beside the defect, and the spin on the Pd changes in both steps with no bond between anions made or broken, so its mean needn't be the difference of the mean levels. A carrier counts as spread if under about half of it lies in a sphere of 15 atoms' volume. So small a cell can't hold a shallow, hydrogen-like state. A state with no unpaired electron is spin-restricted. Each method has its own state of each charge, which is the lowest that it found, except that one with a spread carrier has to be 0.7 eV lower to count, and one with a carrier trapped elsewhere 0.5 eV. Charges that weren't tried can be lower, as the film itself can trap further carriers. A bond is any contact within 0.45 Å of the covalent radii's sum that no third atom bridges at over 80°. Formation energies have the Fermi level at the method's own valence edge, and exchange atoms with fcc Pd and Si. They leave out what the glass itself gained, where undoing the defect shows a gain. If the Pd held all the change, its formal valence would be the charge plus 4. An atom's spin or share is that in its Voronoi cell.", "charges_tried": ["+1", "0", "−1", "−2", "−3"], "charges_left_out_as_too_large_for_the_cell": ["−4"], "site": "3 of 6", "place_angstrom": [4.7, 8.87, 3.36], "bonds_of_the_Si_that_was_there_in_r2scan": "N at 1.71, N at 1.72, N at 1.76, N at 1.84 Å", "the_host_cells_atoms_by_number_of_bonds_in_r2scan": {"N": {"2": 2, "3": 58, "4": 4}, "Si": {"4": 46, "5": 2}}, "structure_before_relaxing_made_from_the_r2scan_host": {"lattice_angstrom": [[10.363, -0.041, -0.136], [-0.044, 10.863, -0.003], [-0.137, -0.004, 10.615]], "positions_angstrom": {"N1": [3.04, 2.51, 8.43], "N2": [-0.09, 9.05, 1.24], "N3": [1.96, 9.87, 6.26], "N4": [-0.07, 11.38, 4.75], "N5": [0.28, 3.41, 8.57], "N6": [6.81, 1.57, 6.49], "N7": [0.49, 6.35, 8.91], "N8": [5.92, 7.85, 3.99], "N9": [4.31, 0.57, 6.84], "N10": [3.05, 3.86, 4.14], "N11": [4.93, 1.54, 4.39], "N12": [10.06, 4.34, 0.41], "N13": [9.51, 6.53, 1.94], "N14": [2.11, 1.58, 4.83], "N15": [7.26, 5.48, 0.38], "N16": [8.99, 7.84, 4.51], "N17": [4.69, 0.67, 9.92], "N18": [4.78, 9.0, 10.05], "N19": [0.64, 0.8, 7.42], "N20": [9.69, 5.72, 6.24], "N21": [2.15, 7.24, 5.91], "N22": [6.83, 2.34, 9.8], "N23": [4.6, 6.34, 0.4], "N24": [0.63, 3.12, 2.92], "N25": [9.13, 1.8, 0.97], "N26": [2.05, 4.66, 6.71], "N27": [8.69, 7.51, 9.84], "N28": [7.23, 5.23, 6.66], "N29": [8.1, 3.93, 2.38], "N30": [4.66, 8.51, 6.81], "N31": [4.69, 3.41, 6.43], "N32": [3.4, 6.92, 8.5], "N33": [0.88, 5.75, 4.14], "N34": [4.54, 5.79, 5.53], "N35": [4.69, 3.61, 0.44], "N36": [1.81, 2.39, 0.62], "N37": [10.05, 8.76, 7.19], "N38": [7.55, 8.2, 1.79], "N39": [2.55, 10.18, 0.77], "N40": [6.65, 3.65, 4.76], "N41": [8.69, -0.62, 2.88], "N42": [6.31, 1.79, 1.8], "N43": [3.6, 1.41, 2.37], "N44": [8.1, 1.71, 3.92], "N45": [7.56, 7.81, 6.54], "N46": [8.73, 0.95, 8.56], "N47": [0.87, 8.62, 3.64], "N48": [9.04, 2.95, 6.47], "N49": [3.75, 7.38, 2.89], "N50": [0.96, 0.48, 2.42], "N51": [7.62, 5.99, 4.08], "N52": [3.59, 9.48, 4.52], "N53": [2.67, 10.45, 8.66], "N54": [5.63, 10.14, 2.57], "N55": [8.56, 5.0, 8.76], "N56": [6.17, 7.05, 8.76], "N57": [2.23, 7.42, 0.35], "N58": [7.39, 10.55, 0.2], "N59": [5.56, 5.2, 2.7], "N60": [2.22, 4.71, 9.71], "N61": [8.18, 10.38, 5.86], "N62": [0.71, 9.08, 9.41], "N63": [2.53, 4.99, 1.76], "N64": [6.62, 9.94, 8.14], "Si65": [9.86, 1.98, 7.73], "Si66": [3.51, 10.14, 10.1], "Si67": [7.54, 6.21, 9.46], "Si68": [3.42, 2.16, 3.93], "Si69": [7.61, 0.29, 7.33], "Si70": [-0.07, 7.1, 3.56], "Si71": [3.61, 1.02, 8.36], "Si72": [1.25, 0.56, 5.87], "Si73": [4.93, 6.43, 3.76], "Si74": [6.28, 8.32, 7.52], "Si75": [5.98, 10.22, 9.72], "Si76": [1.0, 5.84, 5.91], "Si77": [5.22, 0.94, 2.8], "Si78": [3.81, 9.92, 6.21], "Si79": [7.52, 7.58, 3.44], "Si80": [2.05, 8.69, 4.9], "Si81": [8.7, 0.21, 4.36], "Si82": [7.75, 2.52, 5.39], "Si83": [1.98, 3.71, 8.28], "Si84": [2.07, 6.41, 9.5], "Si85": [8.74, 4.54, 7.14], "Si86": [10.15, 4.77, 9.37], "Si87": [2.92, 3.82, 0.46], "Si88": [9.01, 7.86, 0.9], "Si89": [2.27, 0.89, 1.43], "Si90": [0.0, 9.91, 2.71], "Si91": [6.99, 4.6, 3.44], "Si92": [5.61, 5.08, 0.93], "Si93": [0.8, 1.6, 3.7], "Si94": [5.21, 1.77, 6.05], "Si95": [1.71, 4.5, 3.22], "Si96": [7.26, 9.9, 1.81], "Si97": [1.07, 9.98, 7.97], "Si98": [3.63, 7.11, 6.8], "Si99": [0.2, 2.86, 1.2], "Si100": [5.88, 4.57, 6.0], "Si101": [3.42, 4.32, 5.73], "Si102": [7.94, 2.22, 2.23], "Si103": [5.66, 2.2, 0.15], "Si104": [3.22, 6.58, 1.46], "Si105": [8.75, 5.05, 1.27], "Si106": [8.83, 8.81, 6.04], "Si107": [4.71, 7.31, 9.63], "Si108": [1.38, 8.93, 0.37], "Si109": [10.0, 7.84, 8.69], "Si110": [8.15, 6.4, 5.68], "Si111": [8.03, 1.26, 10.16], "Pd112": [4.7, 8.87, 3.36]}}, "gap_in_hse06_ev": 4.19, "gap_in_r2scan_ev": 3.3, "levels": [{"charges": "+1/0", "above_valence_edge_in_hse06_ev": 0.53, "below_conduction_edge_in_hse06_ev": 3.66, "above_valence_edge_in_r2scan_ev": -0.03, "notes_on_hse06": ["Here a carrier lies mainly on the film's atoms beyond the defect's first neighbours at charge +1, in a trap that the film has anyway or that the defect made."]}, {"charges": "0/−1", "above_valence_edge_in_hse06_ev": 1.02, "below_conduction_edge_in_hse06_ev": 3.17, "above_valence_edge_in_r2scan_ev": 0.61}, {"charges": "−1/−2", "above_valence_edge_in_hse06_ev": 2.58, "below_conduction_edge_in_hse06_ev": 1.61, "above_valence_edge_in_r2scan_ev": 2.1}, {"charges": "−2/−3", "above_valence_edge_in_hse06_ev": 3.69, "below_conduction_edge_in_hse06_ev": 0.49, "above_valence_edge_in_r2scan_ev": 3.16}], "vertical_levels": [{"from_charge": "0", "to_charge": "−1", "above_valence_edge_in_hse06_ev": 1.76, "below_conduction_edge_in_hse06_ev": 2.43}, {"from_charge": "−1", "to_charge": "0", "above_valence_edge_in_hse06_ev": 0.33, "below_conduction_edge_in_hse06_ev": 3.86}, {"from_charge": "−1", "to_charge": "−2", "above_valence_edge_in_hse06_ev": 3.24, "below_conduction_edge_in_hse06_ev": 0.94}, {"from_charge": "−2", "to_charge": "−1", "above_valence_edge_in_hse06_ev": 1.87, "below_conduction_edge_in_hse06_ev": 2.32}, {"from_charge": "−2", "to_charge": "−3", "above_valence_edge_in_hse06_ev": 4.66, "below_conduction_edge_in_hse06_ev": -0.48, "notes_on_hse06": ["Here it lies within the conduction band."]}, {"from_charge": "−3", "to_charge": "−2", "above_valence_edge_in_hse06_ev": 2.58, "below_conduction_edge_in_hse06_ev": 1.61}], "u_by_charge_in_hse06_ev": {"−1": 1.56, "−2": 1.12}, "states_in_hse06": [{"charge": "+1", "unpaired_electrons": 1, "carriers": "some trapped elsewhere in the film", "lowest_of_the_charges_tried_at_fermi_levels": "below 0.53 eV", "formation_energy_in_r2scan_ev": 5.94, "correction_included_in_hse06_ev": 0.37, "bonds_of_the_added_Pd": "N at 1.93, N at 1.94, N at 1.99, N at 2.05 Å", "atoms_with_most_spin": [{"atom": "N22", "spin": 0.81, "from_the_added_atom_angstrom": 6.2, "bonds": "Si at 1.71, Si at 1.73 Å"}], "other_minima": [{"uncorrected_energy_over_this_in_hse06_ev": 0.6, "unpaired_electrons": 3}, {"uncorrected_energy_over_this_in_hse06_ev": 0.89, "unpaired_electrons": 3}], "unpaired_electrons_tried_in_either_method": [1, 3, 5], "starts": {"HSE06": 6, "r²SCAN": 18}, "largest_force_ev_per_angstrom": 0.028, "relaxed_positions_of_atoms_that_moved_over_0.15_angstrom": {"N22": [6.93, 2.43, 9.92], "N49": [3.49, 7.13, 3.05], "N51": [7.47, 6.05, 4.11], "N54": [5.87, 10.34, 2.62], "Pd112": [4.55, 8.89, 2.96]}}, {"charge": "0", "unpaired_electrons": 0, "carriers": "on or beside the defect", "lowest_of_the_charges_tried_at_fermi_levels": "above 0.53 eV and below 1.02 eV", "formation_energy_in_r2scan_ev": 5.92, "bonds_of_the_added_Pd": "N at 1.93, N at 1.94, N at 1.99, N at 2.06 Å", "other_minima": [{"uncorrected_energy_over_this_in_hse06_ev": 0.13, "unpaired_electrons": 2, "carriers": "some trapped elsewhere in the film"}], "unpaired_electrons_tried_in_either_method": [0, 2, 4], "starts": {"HSE06": 2, "r²SCAN": 13}, "largest_force_ev_per_angstrom": 0.017, "relaxed_positions_of_atoms_that_moved_over_0.15_angstrom": {"N42": [6.33, 1.94, 1.77], "N49": [3.49, 7.14, 3.05], "N51": [7.47, 6.06, 4.11], "N54": [5.87, 10.35, 2.63], "Pd112": [4.55, 8.9, 2.96]}}, {"charge": "−1", "unpaired_electrons": 1, "carriers": "on or beside the defect", "lowest_of_the_charges_tried_at_fermi_levels": "above 1.02 eV and below 2.58 eV", "formation_energy_in_r2scan_ev": 6.52, "correction_included_in_hse06_ev": 0.07, "bonds_of_the_added_Pd": "N at 1.96, N at 1.99, N at 2.08, N at 2.09 Å", "atoms_with_most_spin": [{"atom": "Pd112", "spin": 0.53}, {"atom": "N52", "spin": 0.28, "from_the_added_atom_angstrom": 2.1, "bonds": "Si at 1.71, Si at 1.72, Pd at 2.09 Å"}], "unpaired_electrons_tried_in_either_method": [1, 3], "starts": {"HSE06": 1, "r²SCAN": 13}, "largest_force_ev_per_angstrom": 0.014, "relaxed_positions_of_atoms_that_moved_over_0.15_angstrom": {"N8": [5.84, 7.79, 3.85], "N49": [3.48, 7.1, 3.02], "N54": [5.89, 10.33, 2.6], "Pd112": [4.55, 8.88, 2.86]}}, {"charge": "−2", "unpaired_electrons": 0, "carriers": "on or beside the defect", "lowest_of_the_charges_tried_at_fermi_levels": "above 2.58 eV and below 3.69 eV", "formation_energy_in_r2scan_ev": 8.62, "correction_included_in_hse06_ev": 0.57, "bonds_of_the_added_Pd": "N at 1.99, N at 2.03, N at 2.10, N at 2.29 Å", "other_minima": [{"uncorrected_energy_over_this_in_hse06_ev": 0.06, "unpaired_electrons": 2}], "unpaired_electrons_tried_in_either_method": [0, 2], "starts": {"HSE06": 2, "r²SCAN": 15}, "largest_force_ev_per_angstrom": 0.043, "relaxed_positions_of_atoms_that_moved_over_0.15_angstrom": {"N8": [5.87, 7.78, 3.85], "N49": [3.47, 7.08, 3.0], "N52": [3.41, 9.58, 4.55], "N54": [5.89, 10.32, 2.56], "Pd112": [4.57, 8.85, 2.72]}}, {"charge": "−3", "unpaired_electrons": 1, "carriers": "on or beside the defect", "lowest_of_the_charges_tried_at_fermi_levels": "above 3.69 eV", "formation_energy_in_r2scan_ev": 11.78, "correction_included_in_hse06_ev": 1.44, "bonds_of_the_added_Pd": "N at 2.10, N at 2.16, N at 2.19 Å", "atoms_with_most_spin": [{"atom": "Pd112", "spin": 0.72}], "other_minima": [{"uncorrected_energy_over_this_in_hse06_ev": 0.33, "unpaired_electrons": 3, "carriers": "some trapped elsewhere in the film"}], "unpaired_electrons_tried_in_either_method": [1, 3], "starts": {"HSE06": 2, "r²SCAN": 17}, "largest_force_ev_per_angstrom": 0.04, "relaxed_positions_of_atoms_that_moved_over_0.15_angstrom": {"N8": [6.02, 7.65, 4.22], "N42": [6.3, 1.95, 1.78], "N49": [3.44, 7.02, 3.06], "N51": [7.98, 5.94, 3.96], "N54": [5.97, 10.35, 2.65], "Pd112": [4.4, 8.95, 2.67]}}]}